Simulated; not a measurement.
{"formula": "Sb2Te2S", "space_group": "R-3m", "property": "point defect", "of": {"defect": "S vacancy"}, "method": {"name": "r²SCAN+rVV10 supercell at one k-point, searched from several starting structures in PBEsol, corrected for its size, and set against HSE06's band edges", "program": "VASP 6.6.1, with our DFT code for the band edges and the permittivity, and pydefect 0.10.1 for the correction", "known_error": "Seven anion vacancies' levels were 0.6 eV from measured ones on average; formation energies were 0.5 eV off for Schottky and Frenkel pairs, nearly all in halides, and a like calculation of neutral oxygen vacancies was 0.8 eV off."}, "notes": ["The remaining notes are on the crystal's structure and ground state.", "Without spin–orbit coupling, a narrow gap in r²SCAN+rVV10 of a compound of Sb, Te, Hg or Tl can be too wide as well as too narrow.", "With spin–orbit coupling a gap in r²SCAN+rVV10 is usually too narrow, so it needn't be nearer the real one than the gap without."], "caution": "Some of these results are doubtful; see the notes after them.", "structure": {"cell": {"a": 4.156, "c": 30.055}, "sites": [["Sb", "6c", 0, 0, 0.3887], ["Te", "6c", 0, 0, 0.2199], ["S", "3a", 0, 0, 0]], "relaxed_in": "r²SCAN+rVV10", "starting_structure": "a calculated one from the Alexandria database"}, "values": {"host_band_gap_eV": 0.46, "stable_charges": null, "transition_levels": [{"charges": "+2/+1", "above_valence_band_eV": null, "below_conduction_band_eV": null}, {"charges": "+1/0", "above_valence_band_eV": null, "below_conduction_band_eV": null}], "formation_energy_with_fermi_level_at_valence_band_top_eV": {"+2": 0.46, "+1": 0.91, "0": 1.37}, "formation_energy_with_fermi_level_in_mid_gap_eV": 0.92, "growth_for_these_energies": {"favours_the_defect": "most", "chemical_potentials_from_elements_at_0_K_eV": {"S": -0.52}, "in_equilibrium_with": ["solid Sb₂S₃ from the Materials Project", "solid Sb₈Te₉"]}, "opposite_growth": {"chemical_potentials_from_elements_at_0_K_eV": {"S": -0.32}, "in_equilibrium_with": ["elemental Te", "solid Sb₂S₃ from the Materials Project"], "adds_to_formation_energy_eV": 0.2}}, "ground_state": {"method": "r²SCAN+rVV10", "program": "our DFT code", "energy_above_hull_meV_per_atom": 2, "magnetic_order": "none"}, "notes_on_the_results": {"notes": ["Charges from +2 to 0 were calculated, in a supercell of 50 atoms whose images lie 11.0 Å apart. There, at one mean-value k-point, away from Γ, VASP relaxed six defect structures with PBEsol, and then, with r²SCAN+rVV10, the best at each charge that the defect held. A relaxation stops, often at its first step in the second functional, once it is predicted to gain under 4 meV more in the first or 8 meV in the second, and that gain is counted. One that runs out of steps may have up to 50 meV left. The size correction (after Kumagai and Oba) uses a static permittivity of 17 to 156 by axis, from our DFT code's perturbation theory with r²SCAN. That functional gives this crystal a direct gap of only 0.30 eV, so the permittivity is a rough one, from a coarse k-mesh that avoids the points of high symmetry.", "Aligned by the mean electrostatic potential, HSE06's valence-band top lies 0.14 eV below r²SCAN+rVV10's, and its conduction-band bottom 0.07 eV above r²SCAN+rVV10's, whose gap is 0.25 eV with the supercell's settings. Spin–orbit coupling is left out, and may narrow that gap by up to a few tenths of an eV. Unless it is said below, a deep level stays put while those edges move, so its depth changes by that edge's shift.", "The level (+2/+1) is shallow: no deeper state of its electron was found by a search that began in PBEsol, and a hydrogen-like model with a calculated band mass of 0.14 free-electron masses binds it by under 0.01 eV. The level (+1/0) is shallow: no deeper state of its electron was found by a search that began in PBEsol, and a hydrogen-like model with a calculated band mass of 0.14 free-electron masses binds it by under 0.01 eV.", "At a charge of +2, its 6 nearest Sb (at first 2.92 Å away) move about 0.05 Å inwards.", "These energies put the crystal 2 meV per atom above its competing phases of other formulas, which is within the functional's error, so it is taken as level with them, which narrows the chemical potentials' range or fixes them.", "No run was made at a negative charge, since the search stops where PBEsol shows no level of the defect's own for more electrons, so such a state isn't ruled out.", "A separate search, for the crystal's doping limits, found this defect lower, with a formation energy at the valence-band top of 2.05 eV at a charge of −3. So which charges are stable isn't settled, nor is any level or energy that this undercuts.", "These numbers aren't settled, and are only for information. The charges that came out stable are +2, +1 and 0. Counted from the valence-band top, the runs put the level (+2/+1) at 0.45 eV and the level (+1/0) at 0.46 eV."]}, "run_times": {"this_property": ["Our DFT code, r²SCAN single point, 2 runs (5 atoms): 6 s (100 k-points) and 8 s (338 k-points) on 4 vCPUs (AMD EPYC).", "Our DFT code, r²SCAN single point with band energies, 4 runs (5 atoms): from 4 s (121 k-points, bands at 4 k-points) to 7 s (169 k-points, bands at 88 k-points) on 4 vCPUs (AMD EPYC), summing to 23 s.", "Our DFT code, HSE06 single point with band energies (5 atoms, 100 k-points, bands at 4 k-points): 38 s on 16 vCPUs (AMD EPYC).", "Our DFT code, r²SCAN DFPT permittivity and Born charges with their ground state (5 atoms, 64 k-points): 3.6 min on 4 vCPUs (AMD EPYC).", "Our DFT code, r²SCAN DFPT Γ-point phonons with their ground state (5 atoms, 64 k-points): 7.0 min on 4 vCPUs (AMD EPYC).", "pydefect, finite-size charge corrections, 4 runs: 3 to 4 s each on 4 vCPUs (AMD EPYC), summing to 14 s.", "Its runs, timed or not, include those on the perfect crystal, and any on an element, but not those behind its hull of competing phases."]}}